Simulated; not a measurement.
{"formula": "SiC", "space_group": "R3m", "property": "point defect", "of": {"defect": "Si on C's site", "site": ["C", "3a", 0, 0, 0.05]}, "method": {"name": "HSE06 supercell at one k-point, with the atoms held where r²SCAN left them after a search in PBEsol, and corrected for its size", "program": "VASP 6.6.1, with our DFT code for the band gap and the permittivities, and pydefect 0.10.1 for the correction", "known_error": "This sort of defect wasn't checked systematically, but donors' levels deeper than 0.1 eV were 0.3 eV from measured ones on average, and anion vacancies' 0.5 eV."}, "notes": ["An electron that might trap itself beside it wasn't sought. Only the nearest neighbours are listed, so longer bonds may be left out.", "The remaining notes are on the crystal's structure and ground state.", "The gap in r²SCAN is typically 20 to 30% too narrow, by our tests."], "caution": "Some of these results are doubtful; see the notes after them.", "values": {"host_band_gap_eV": 2.85, "stable_charges": [1, 0], "transition_levels": [{"charges": "+1/0", "above_valence_band_eV": 0.37, "below_conduction_band_eV": 2.49}]}, "structure": {"cell": {"a": 3.078, "c": 37.775}, "sites": [["Si", "3a", 0, 0, 0], ["Si", "3a", 0, 0, 0.1334], ["Si", "3a", 0, 0, 0.2668], ["Si", "3a", 0, 0, 0.5334], ["Si", "3a", 0, 0, 0.7334], ["C", "3a", 0, 0, 0.05], ["C", "3a", 0, 0, 0.1833], ["C", "3a", 0, 0, 0.3167], ["C", "3a", 0, 0, 0.5835], ["C", "3a", 0, 0, 0.7835]], "relaxed_in": "r²SCAN", "starting_structure": "a calculated one from the Materials Project"}, "ground_state": {"method": "r²SCAN", "program": "our DFT code", "energy_above_hull_meV_per_atom": 0, "magnetic_order": "none"}, "notes_on_the_results": {"notes": ["Charges from +4 to −2 were calculated, in a supercell of 120 atoms whose images lie 10.7 Å apart. There, at one mean-value k-point, away from Γ, VASP relaxed 21 defect structures with PBEsol, and then, with r²SCAN, the best at each charge that the defect held. A relaxation stops, often at its first step in the second functional, once it is predicted to gain under 4 meV more in the first or 8 meV in the second, and that gain is counted. One that runs out of steps may have up to 50 meV left. The size correction (after Kumagai and Oba) uses a static permittivity of 9.8 to 10.3 by axis. Of three sites it is on the one that is lowest at a charge of 0, by 0.02 and 0.02 eV in PBEsol. Its other charges were started only there, and on another site its levels may differ. Of the five sites that C has, only three were calculated.", "VASP then ran HSE06 on three of the defect's structures and on the perfect cell, with the atoms held. Those are the states that were stable in r²SCAN or might become so, and the hybrid hasn't tested any other charge. The valence-band top is the perfect cell's highest level, moved by r²SCAN's step from its k-point to the true top, and the gap of 2.9 eV is HSE06's by our DFT code.", "As the Fermi level rises through the gap, the defect's charge goes from +1 to 0. (+1/0) lies 0.37 eV above the valence-band top and 2.49 eV below the conduction-band bottom. No negative state was found to be stable in the gap.", "Counting from the valence-band top, the study from r²SCAN's energies, in the same gap, has (+1/0) at 0.59 eV.", "At a charge of 0, it has 4 Si at 2.14 Å, where C had 4 Si at 1.89 Å. At a charge of +1, with one unpaired electron and 41% of the atoms' spin on one Si and two C, it has 4 Si at 2.15 to 2.20 Å, where C had 4 Si at 1.89 Å.", "HSE06 often makes so wide a gap too narrow, by a few tenths of an eV or, in the widest, by over 2 eV, so levels may lie further from one edge or both than is given, and one just inside the true gap may be missed.", "The remaining notes are on the crystal's structure and ground state.", "Another structure of this formula is level with the crystal within the error of its estimate. The estimate rests on a stored DFT result in VASP's r²SCAN, shifted by a fit to the scale of our DFT code's r²SCAN. Only the shift depends on a structure that a learned potential relaxed."]}, "run_times": {"this_property": ["Our DFT code, r²SCAN single point (10 atoms, 121 k-points): 5 s on 4 vCPUs (AMD EPYC).", "Our DFT code, HSE06 single point with band energies (10 atoms, 121 k-points, bands at 2 k-points): 2.6 min on 16 vCPUs (AMD EPYC).", "Our DFT code, r²SCAN single point with band energies (10 atoms, 200 k-points, bands at 4 k-points): 7 s on 4 vCPUs (AMD EPYC).", "Our DFT code, r²SCAN DFPT Γ-point phonons, permittivity and Born charges with their ground state (10 atoms, 121 k-points, 256-point k-mesh for the density and further k-points of its own for the field's response): 18 s on 16 vCPUs (AMD EPYC).", "pydefect, finite-size charge corrections, 28 runs: 2 to 6 s each on 4 vCPUs, summing to 73 s.", "Its runs, timed or not, include those on the perfect crystal, and the semilocal search for the defect's structures."]}}